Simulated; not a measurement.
{"material": "amorphous Sn₀.₆Al₀.₄O₁.₈ on GaN", "family": "amorphous insulators on GaN and silicon carbide", "design": {"channel": "GaN", "host": "Sn", "guest": "Al", "share": 0.4, "nitrogen": 0}, "what": "one periodic stack of amorphous Sn₀.₆Al₀.₄O₁.₈ and GaN(0001), with two interfaces", "formula": "Al18Ga120Sn27H18N120O90", "method": "Quenched from the melt with the learned potential PET-MAD, and partly relaxed in r²SCAN with the channel's inner planes held. The barriers use this stack's line-up, HSE06 edges for the channel, and dielectric-dependent PBE0 edges for the vibrating glass. The channel is two mirrored halves, whose backs are capped with hydrogen and face each other across a gap.", "check_against_measurements": {"summary": "Barriers for holes were compared with 18 photoemission values from three groups, mostly of simple oxides on GaN. A change of insulator within one group's values was 0.63 eV off, against 1.03 eV for predicting no change, but among the metal oxides alone it was hardly better than predicting no change. Barriers for electrons failed the same check (1.6 eV off, no better than no change), and oxynitrides, the interface's own dipole and the other properties are unchecked.", "properties": {"barrier for holes": {"bar": "missed, with an error in a change of 0.63 eV, where 0.5 was allowed and predicting no change gives 1.03", "least_change_taken_as_resolved": "0.65 eV"}}, "failed": {"barrier for electrons": "an error in a change of 1.63 eV, against a bar of 0.50 and 1.60 for predicting no change"}}, "known_limit": "Against 12 measured cases on GaN and SiC, ten of this method's conduction edges were within about 0.8 eV, as often high as low. MgO's was about 3 eV too low, and that of an oxide of Al and Ti 1.5 eV too high. So a change in the barrier for electrons between insulators was no better than predicting none.", "caveats": ["By our own rule, a cell is partly crystallised if its cations' strongest Bragg peak is over half a perfect crystal's. Glassy ones have 0.15 to 0.4 of it, and some lie between.", "The hybrid's gaps of these glasses can miss those of real films by about 2 eV either way. Silica's is 9.9 eV against a measured 8.9 (Afanas'ev and Stesmans, 2000), and MgO's barriers on GaN are 2.3 eV for holes and 0.1 for electrons, against a measured 1.2 and 2.8 (Supardan and colleagues, 2019)."], "quench_ps": 14.1, "partly_crystallised": false, "strongest_bragg_peak_of_the_cations": 0.22, "barriers_ev": {"electrons": -0.583, "holes": 1.392}, "r2scan_gap_at_one_k_point_ev": 1.808, "largest_force_left_ev_angstrom": 0.039, "structure_from_learned_potential": {"lattice_angstrom": [[9.567, 5.524, 0.0], [-9.567, 5.524, 0.0], [0.0, 0.0, 47.977]], "sites_fractional": [["Ga", 0.994, 0.4996, 0.5857], ["Ga", 0.1642, 0.8316, 0.5842], ["Ga", 0.0042, 0.997, 0.5863], ["Ga", 0.1631, 0.3295, 0.583], ["Ga", 0.3287, 0.6615, 0.582], ["Ga", 0.3386, 0.1742, 0.5831], ["Ga", 0.5001, 0.502, 0.5856], ["Ga", 0.6642, 0.8317, 0.5871], ["Ga", 0.492, 0.9952, 0.5841], ["Ga", 0.6692, 0.3359, 0.5851], ["Ga", 0.8329, 0.6721, 0.584], ["Ga", 0.8249, 0.1603, 0.5894], ["N", 0.1612, 0.663, 0.5703], ["N", 0.3302, 0.0019, 0.5712], ["N", 0.1652, 0.1647, 0.5707], ["N", 0.3319, 0.4955, 0.5709], ["N", 0.4991, 0.8305, 0.5711], ["N", 0.5059, 0.3392, 0.5705], ["N", 0.6644, 0.6692, 0.5715], ["N", 0.8344, 0.9987, 0.5742], ["N", 0.663, 0.1641, 0.5726], ["N", 0.8326, 0.504, 0.5714], ["N", 0.0009, 0.8342, 0.5704], ["N", 0.9918, 0.3283, 0.5729], ["Ga", 0.1651, 0.6659, 0.5304], ["Ga", 0.3328, 0.0001, 0.5306], ["Ga", 0.166, 0.1657, 0.5306], ["Ga", 0.3338, 0.4991, 0.5304], ["Ga", 0.5009, 0.8331, 0.5307], ["Ga", 0.5015, 0.3348, 0.5306], ["Ga", 0.6662, 0.6673, 0.5311], ["Ga", 0.8337, 0.0001, 0.5324], ["Ga", 0.6669, 0.1666, 0.5316], ["Ga", 0.8335, 0.5008, 0.5309], ["Ga", 0.0003, 0.8339, 0.5305], ["Ga", 0.9978, 0.3322, 0.5317], ["N", 0.0, 0.5, 0.5173], ["N", 0.1667, 0.8333, 0.5173], ["N", 0.0, 0.0, 0.5173], ["N", 0.1667, 0.3333, 0.5173], ["N", 0.3333, 0.6667, 0.5173], ["N", 0.3333, 0.1667, 0.5173], ["N", 0.5, 0.5, 0.5173], ["N", 0.6667, 0.8333, 0.5173], ["N", 0.5, 0.0, 0.5173], ["N", 0.6667, 0.3333, 0.5173], ["N", 0.8333, 0.6667, 0.5173], ["N", 0.8333, 0.1667, 0.5173], ["Ga", 0.0, 0.5, 0.4765], ["Ga", 0.1667, 0.8333, 0.4765], ["Ga", 0.0, 0.0, 0.4765], ["Ga", 0.1667, 0.3333, 0.4765], ["Ga", 0.3333, 0.6667, 0.4765], ["Ga", 0.3333, 0.1667, 0.4765], ["Ga", 0.5, 0.5, 0.4765], ["Ga", 0.6667, 0.8333, 0.4765], ["Ga", 0.5, 0.0, 0.4765], ["Ga", 0.6667, 0.3333, 0.4765], ["Ga", 0.8333, 0.6667, 0.4765], ["Ga", 0.8333, 0.1667, 0.4765], ["N", 0.1667, 0.6667, 0.4632], ["N", 0.3333, 1.0, 0.4632], ["N", 0.1667, 0.1667, 0.4632], ["N", 0.3333, 0.5, 0.4632], ["N", 0.5, 0.8333, 0.4632], ["N", 0.5, 0.3333, 0.4632], ["N", 0.6667, 0.6667, 0.4632], ["N", 0.8333, 1.0, 0.4632], ["N", 0.6667, 0.1667, 0.4632], ["N", 0.8333, 0.5, 0.4632], ["N", 0.0, 0.8333, 0.4632], ["N", 1.0, 0.3333, 0.4632], ["Ga", 0.1667, 0.6667, 0.4224], ["Ga", 0.3333, 1.0, 0.4224], ["Ga", 0.1667, 0.1667, 0.4224], ["Ga", 0.3333, 0.5, 0.4224], ["Ga", 0.5, 0.8333, 0.4224], ["Ga", 0.5, 0.3333, 0.4224], ["Ga", 0.6667, 0.6667, 0.4224], ["Ga", 0.8333, 1.0, 0.4224], ["Ga", 0.6667, 0.1667, 0.4224], ["Ga", 0.8333, 0.5, 0.4224], ["Ga", 0.0, 0.8333, 0.4224], ["Ga", 1.0, 0.3333, 0.4224], ["N", 0.0, 0.5, 0.4091], ["N", 0.1667, 0.8333, 0.4091], ["N", 0.0, 0.0, 0.4091], ["N", 0.1667, 0.3333, 0.4091], ["N", 0.3333, 0.6667, 0.4091], ["N", 0.3333, 0.1667, 0.4091], ["N", 0.5, 0.5, 0.4091], ["N", 0.6667, 0.8333, 0.4091], ["N", 0.5, 0.0, 0.4091], ["N", 0.6667, 0.3333, 0.4091], ["N", 0.8333, 0.6667, 0.4091], ["N", 0.8333, 0.1667, 0.4091], ["Ga", 0.0, 0.5, 0.3683], ["Ga", 0.1667, 0.8333, 0.3683], ["Ga", 0.0, 0.0, 0.3683], ["Ga", 0.1667, 0.3333, 0.3683], ["Ga", 0.3333, 0.6667, 0.3683], ["Ga", 0.3333, 0.1667, 0.3683], ["Ga", 0.5, 0.5, 0.3683], ["Ga", 0.6667, 0.8333, 0.3683], ["Ga", 0.5, 0.0, 0.3683], ["Ga", 0.6667, 0.3333, 0.3683], ["Ga", 0.8333, 0.6667, 0.3683], ["Ga", 0.8333, 0.1667, 0.3683], ["N", 0.1667, 0.6667, 0.3549], ["N", 0.3333, 1.0, 0.3549], ["N", 0.1667, 0.1667, 0.3549], ["N", 0.3333, 0.5, 0.3549], ["N", 0.5, 0.8333, 0.3549], ["N", 0.5, 0.3333, 0.3549], ["N", 0.6667, 0.6667, 0.3549], ["N", 0.8333, 1.0, 0.3549], ["N", 0.6667, 0.1667, 0.3549], ["N", 0.8333, 0.5, 0.3549], ["N", 0.0, 0.8333, 0.3549], ["N", 1.0, 0.3333, 0.3549], ["H", 0.3333, 1.0, 0.3337], ["H", 0.1667, 0.1667, 0.3337], ["H", 0.3333, 0.5, 0.3337], ["H", 0.5, 0.8333, 0.3337], ["H", 0.6667, 0.6667, 0.3337], ["H", 0.6667, 0.1667, 0.3337], ["H", 0.8333, 0.5, 0.3337], ["H", 0.0, 0.8333, 0.3337], ["H", 1.0, 0.3333, 0.3337], ["Ga", 0.0002, 0.4997, 0.9998], ["Ga", 0.1715, 0.834, 0.9989], ["Ga", 0.9965, 0.9969, 0.0001], ["Ga", 0.1603, 0.3258, 0.9979], ["Ga", 0.3333, 0.6652, 0.0002], ["Ga", 0.3362, 0.164, 0.0005], ["Ga", 0.4985, 0.4995, 0.0007], ["Ga", 0.665, 0.8294, 0.9998], ["Ga", 0.5017, 0.9977, 0.0003], ["Ga", 0.6639, 0.3342, 0.999], ["Ga", 0.8332, 0.6633, 0.9999], ["Ga", 0.8316, 0.1677, 0.0021], ["N", 0.167, 0.6659, 0.0131], ["N", 0.3356, 0.9978, 0.0138], ["N", 0.167, 0.1617, 0.0128], ["N", 0.3279, 0.4951, 0.0127], ["N", 0.4994, 0.8305, 0.0136], ["N", 0.4992, 0.3336, 0.0137], ["N", 0.6668, 0.6627, 0.014], ["N", 0.8306, 0.9985, 0.0143], ["N", 0.6638, 0.1685, 0.0134], ["N", 0.8327, 0.4976, 0.0131], ["N", 0.0021, 0.8316, 0.0125], ["N", 0.9995, 0.3348, 0.0138], ["Ga", 0.1668, 0.6668, 0.0537], ["Ga", 0.3335, 0.9995, 0.054], ["Ga", 0.1668, 0.1662, 0.0535], ["Ga", 0.3321, 0.4989, 0.0535], ["Ga", 0.5002, 0.8329, 0.054], ["Ga", 0.5003, 0.3335, 0.0541], ["Ga", 0.6668, 0.6662, 0.0541], ["Ga", 0.8329, 0.9994, 0.0543], ["Ga", 0.6661, 0.1673, 0.054], ["Ga", 0.8332, 0.4996, 0.0537], ["Ga", 0.0007, 0.8333, 0.0535], ["Ga", 0.0007, 0.3342, 0.054], ["N", 0.0, 0.5, 0.0675], ["N", 0.1667, 0.8333, 0.0675], ["N", 0.0, 0.0, 0.0675], ["N", 0.1667, 0.3333, 0.0675], ["N", 0.3333, 0.6667, 0.0675], ["N", 0.3333, 0.1667, 0.0675], ["N", 0.5, 0.5, 0.0675], ["N", 0.6667, 0.8333, 0.0675], ["N", 0.5, 0.0, 0.0675], ["N", 0.6667, 0.3333, 0.0675], ["N", 0.8333, 0.6667, 0.0675], ["N", 0.8333, 0.1667, 0.0675], ["Ga", 0.0, 0.5, 0.1083], ["Ga", 0.1667, 0.8333, 0.1083], ["Ga", 0.0, 0.0, 0.1083], ["Ga", 0.1667, 0.3333, 0.1083], ["Ga", 0.3333, 0.6667, 0.1083], ["Ga", 0.3333, 0.1667, 0.1083], ["Ga", 0.5, 0.5, 0.1083], ["Ga", 0.6667, 0.8333, 0.1083], ["Ga", 0.5, 0.0, 0.1083], ["Ga", 0.6667, 0.3333, 0.1083], ["Ga", 0.8333, 0.6667, 0.1083], ["Ga", 0.8333, 0.1667, 0.1083], ["N", 0.1667, 0.6667, 0.1216], ["N", 0.3333, 1.0, 0.1216], ["N", 0.1667, 0.1667, 0.1216], ["N", 0.3333, 0.5, 0.1216], ["N", 0.5, 0.8333, 0.1216], ["N", 0.5, 0.3333, 0.1216], ["N", 0.6667, 0.6667, 0.1216], ["N", 0.8333, 1.0, 0.1216], ["N", 0.6667, 0.1667, 0.1216], ["N", 0.8333, 0.5, 0.1216], ["N", 0.0, 0.8333, 0.1216], ["N", 1.0, 0.3333, 0.1216], ["Ga", 0.1667, 0.6667, 0.1624], ["Ga", 0.3333, 1.0, 0.1624], ["Ga", 0.1667, 0.1667, 0.1624], ["Ga", 0.3333, 0.5, 0.1624], ["Ga", 0.5, 0.8333, 0.1624], ["Ga", 0.5, 0.3333, 0.1624], ["Ga", 0.6667, 0.6667, 0.1624], ["Ga", 0.8333, 1.0, 0.1624], ["Ga", 0.6667, 0.1667, 0.1624], ["Ga", 0.8333, 0.5, 0.1624], ["Ga", 0.0, 0.8333, 0.1624], ["Ga", 1.0, 0.3333, 0.1624], ["N", 0.0, 0.5, 0.1757], ["N", 0.1667, 0.8333, 0.1757], ["N", 0.0, 0.0, 0.1757], ["N", 0.1667, 0.3333, 0.1757], ["N", 0.3333, 0.6667, 0.1757], ["N", 0.3333, 0.1667, 0.1757], ["N", 0.5, 0.5, 0.1757], ["N", 0.6667, 0.8333, 0.1757], ["N", 0.5, 0.0, 0.1757], ["N", 0.6667, 0.3333, 0.1757], ["N", 0.8333, 0.6667, 0.1757], ["N", 0.8333, 0.1667, 0.1757], ["Ga", 0.0, 0.5, 0.2165], ["Ga", 0.1667, 0.8333, 0.2165], ["Ga", 0.0, 0.0, 0.2165], ["Ga", 0.1667, 0.3333, 0.2165], ["Ga", 0.3333, 0.6667, 0.2165], ["Ga", 0.3333, 0.1667, 0.2165], ["Ga", 0.5, 0.5, 0.2165], ["Ga", 0.6667, 0.8333, 0.2165], ["Ga", 0.5, 0.0, 0.2165], ["Ga", 0.6667, 0.3333, 0.2165], ["Ga", 0.8333, 0.6667, 0.2165], ["Ga", 0.8333, 0.1667, 0.2165], ["N", 0.1667, 0.6667, 0.2299], ["N", 0.3333, 1.0, 0.2299], ["N", 0.1667, 0.1667, 0.2299], ["N", 0.3333, 0.5, 0.2299], ["N", 0.5, 0.8333, 0.2299], ["N", 0.5, 0.3333, 0.2299], ["N", 0.6667, 0.6667, 0.2299], ["N", 0.8333, 1.0, 0.2299], ["N", 0.6667, 0.1667, 0.2299], ["N", 0.8333, 0.5, 0.2299], ["N", 0.0, 0.8333, 0.2299], ["N", 1.0, 0.3333, 0.2299], ["H", 0.3333, 1.0, 0.2511], ["H", 0.1667, 0.1667, 0.2511], ["H", 0.3333, 0.5, 0.2511], ["H", 0.5, 0.8333, 0.2511], ["H", 0.6667, 0.6667, 0.2511], ["H", 0.6667, 0.1667, 0.2511], ["H", 0.8333, 0.5, 0.2511], ["H", 0.0, 0.8333, 0.2511], ["H", 1.0, 0.3333, 0.2511], ["O", 0.1603, 0.8987, 0.6703], ["O", 0.0182, 0.661, 0.9125], ["Sn", 0.9988, 0.7763, 0.7596], ["Sn", 0.3827, 0.6607, 0.6903], ["O", 0.2143, 0.5138, 0.9166], ["O", 0.8708, 0.8399, 0.6694], ["O", 0.4527, 0.9422, 0.6209], ["O", 0.9655, 0.4692, 0.6241], ["Sn", 0.8296, 0.5986, 0.8396], ["O", 0.2552, 0.708, 0.7145], ["O", 0.3751, 0.1524, 0.825], ["Sn", 0.1724, 0.662, 0.9364], ["O", 0.3893, 0.1007, 0.7147], ["O", 0.7665, 0.8687, 0.7281], ["O", 0.2838, 0.033, 0.7699], ["O", 0.1441, 0.4783, 0.7682], ["O", 0.8478, 0.4585, 0.8651], ["O", 0.9887, 0.9393, 0.7662], ["O", 0.7824, 0.3365, 0.6772], ["O", 0.1151, 0.692, 0.7702], ["Al", 0.1424, 0.7818, 0.8824], ["O", 0.8291, 0.3471, 0.9165], ["Sn", 0.6305, 0.6555, 0.728], ["O", 0.6668, 0.3669, 0.9606], ["Al", 0.8461, 0.9586, 0.7623], ["O", 0.9929, 0.481, 0.8175], ["O", 0.4577, 0.242, 0.6656], ["O", 0.0643, 0.0069, 0.6236], ["O", 0.0464, 0.3235, 0.8696], ["O", 0.5869, 0.6954, 0.6858], ["O", 0.0021, 0.5326, 0.9614], ["O", 0.5255, 0.9987, 0.9617], ["Sn", 0.6889, 0.6888, 0.6495], ["Sn", 0.3782, 0.0047, 0.9358], ["O", 0.8482, 0.4185, 0.7653], ["O", 0.9493, 0.9777, 0.9622], ["O", 0.2265, 0.9689, 0.873], ["O", 0.3814, 0.1605, 0.9122], ["O", 0.3825, 0.162, 0.9634], ["O", 0.8008, 0.6413, 0.7447], ["O", 0.9077, 0.1365, 0.7683], ["O", 0.2597, 0.4642, 0.6758], ["O", 0.1901, 0.1774, 0.6714], ["O", 0.6281, 0.0731, 0.6694], ["Sn", 0.8398, 0.5159, 0.9354], ["Al", 0.3527, 0.1545, 0.8747], ["O", 0.5593, 0.552, 0.7694], ["O", 0.0387, 0.1339, 0.9143], ["Al", 0.53, 0.3706, 0.6396], ["O", 0.3299, 0.6627, 0.9611], ["O", 0.6652, 0.499, 0.915], ["Al", 0.254, 0.1192, 0.7975], ["O", 0.9971, 0.3202, 0.6643], ["Sn", 0.1418, 0.4754, 0.6423], ["Sn", 0.4105, 0.3749, 0.7501], ["Sn", 0.7009, 0.2586, 0.8851], ["O", 0.8754, 0.654, 0.7978], ["Al", 0.0121, 0.8253, 0.6433], ["Sn", 0.4079, 0.5773, 0.9334], ["O", 0.3576, 0.2355, 0.6196], ["Sn", 0.566, 0.1929, 0.6881], ["O", 0.2235, 0.2007, 0.8685], ["Al", 0.8192, 0.4787, 0.6493], ["O", 0.6531, 0.2057, 0.726], ["O", 0.6787, 0.418, 0.816], ["O", 0.5835, 0.1027, 0.9142], ["O", 0.647, 0.8284, 0.6269], ["Al", 0.0156, 0.5155, 0.7831], ["Sn", 0.1762, 0.3118, 0.8958], ["Sn", 0.4698, 0.0961, 0.7545], ["Sn", 0.7096, 0.4937, 0.7765], ["O", 0.2151, 0.8443, 0.9612], ["O", 0.3777, 0.7269, 0.793], ["Al", 0.815, 0.1882, 0.6616], ["O", 0.2587, 0.2742, 0.7805], ["O", 0.2292, 0.3081, 0.728], ["Sn", 0.0946, 0.2801, 0.7598], ["Al", 0.5895, 0.9471, 0.6421], ["O", 0.573, 0.0938, 0.7927], ["Al", 0.6825, 0.0756, 0.94], ["O", 0.5344, 0.4521, 0.7173], ["O", 0.0027, 0.7667, 0.8569], ["O", 0.1881, 0.6542, 0.6639], ["O", 0.8384, 0.6744, 0.9609], ["O", 0.7033, 0.8692, 0.7843], ["O", 0.1557, 0.3138, 0.6219], ["Al", 0.8805, 0.9835, 0.8994], ["Sn", 0.8512, 0.3644, 0.7238], ["O", 0.9974, 0.3107, 0.7237], ["Sn", 0.5752, 0.2154, 0.8268], ["O", 0.0979, 0.8447, 0.7222], ["O", 0.2901, 0.6387, 0.6194], ["Al", 0.6815, 0.652, 0.8954], ["O", 0.3636, 0.3902, 0.9143], ["O", 0.7679, 0.1158, 0.6266], ["O", 0.2875, 0.8338, 0.9109], ["O", 0.5493, 0.6823, 0.9065], ["O", 0.6983, 0.6291, 0.8606], ["O", 0.5351, 0.262, 0.8678], ["Sn", 0.1941, 0.0339, 0.7007], ["Al", 0.8107, 0.8134, 0.9485], ["Sn", 0.2965, 0.6922, 0.7546], ["O", 0.9621, 0.5602, 0.718], ["O", 0.6935, 0.163, 0.8494], ["O", 0.8252, 0.1638, 0.964], ["O", 0.4318, 0.6415, 0.7319], ["O", 0.4719, 0.4799, 0.9622], ["O", 0.4408, 0.8149, 0.6625], ["Al", 0.8662, 0.9456, 0.6966], ["O", 0.6765, 0.3615, 0.6232], ["Al", 0.1924, 0.1793, 0.6348], ["O", 0.904, 0.9806, 0.8647], ["Sn", 0.0891, 0.2575, 0.6931], ["O", 0.8648, 0.0906, 0.6835], ["Al", 0.9629, 0.1384, 0.9474], ["Sn", 0.0877, 0.7053, 0.6925], ["Sn", 0.0704, 0.9826, 0.8523], ["O", 0.6772, 0.5083, 0.6614], ["O", 0.1849, 0.6657, 0.8668], ["O", 0.1566, 0.8106, 0.6221], ["O", 0.1141, 0.2787, 0.9622], ["Sn", 0.4892, 0.3364, 0.9373], ["O", 0.7882, 0.0263, 0.9225], ["O", 0.8496, 0.7265, 0.6208], ["Sn", 0.039, 0.4841, 0.8563], ["O", 0.9494, 0.6503, 0.661], ["O", 0.0962, 0.0284, 0.814], ["O", 0.4662, 0.9118, 0.7505], ["Al", 0.2983, 0.7901, 0.6381], ["O", 0.5246, 0.52, 0.624], ["O", 0.8291, 0.8085, 0.9119], ["O", 0.6576, 0.7954, 0.9629], ["O", 0.0349, 0.0581, 0.7128], ["Sn", 0.5524, 0.903, 0.7878], ["O", 0.5316, 0.2975, 0.766]]}, "structure_after_r2scan": {"lattice_angstrom": [[9.567, 5.524, 0.0], [-9.567, 5.524, 0.0], [0.0, 0.0, 47.977]], "sites_fractional": [["Ga", 0.9956, 0.5001, 0.5855], ["Ga", 0.1663, 0.8323, 0.5841], ["Ga", 0.0065, 0.9981, 0.5862], ["Ga", 0.1652, 0.3309, 0.583], ["Ga", 0.331, 0.6627, 0.5818], ["Ga", 0.341, 0.1752, 0.5831], ["Ga", 0.5025, 0.5031, 0.5854], ["Ga", 0.6662, 0.8327, 0.5869], ["Ga", 0.4944, 0.9962, 0.5839], ["Ga", 0.6712, 0.3368, 0.585], ["Ga", 0.8351, 0.6733, 0.5838], ["Ga", 0.827, 0.1609, 0.589], ["N", 0.1631, 0.6637, 0.5704], ["N", 0.3323, 0.0027, 0.5713], ["N", 0.1677, 0.1661, 0.5709], ["N", 0.334, 0.4967, 0.5709], ["N", 0.5012, 0.8315, 0.5711], ["N", 0.5079, 0.3402, 0.5706], ["N", 0.6666, 0.6703, 0.5716], ["N", 0.8364, 0.9995, 0.5741], ["N", 0.6652, 0.1651, 0.5727], ["N", 0.8345, 0.5049, 0.5715], ["N", 0.0032, 0.8353, 0.5705], ["N", 0.9939, 0.3293, 0.573], ["Ga", 0.1653, 0.666, 0.5303], ["Ga", 0.333, 0.0003, 0.5306], ["Ga", 0.1663, 0.1659, 0.5305], ["Ga", 0.334, 0.4992, 0.5304], ["Ga", 0.5012, 0.8333, 0.5306], ["Ga", 0.5017, 0.3349, 0.5305], ["Ga", 0.6664, 0.6675, 0.531], ["Ga", 0.8339, 0.0002, 0.5322], ["Ga", 0.6671, 0.1668, 0.5315], ["Ga", 0.8337, 0.501, 0.5308], ["Ga", 0.0006, 0.834, 0.5304], ["Ga", 0.998, 0.3323, 0.5316], ["N", 0.0, 0.5, 0.5173], ["N", 0.1667, 0.8333, 0.5173], ["N", 0.0, 0.0, 0.5173], ["N", 0.1667, 0.3333, 0.5173], ["N", 0.3333, 0.6667, 0.5173], ["N", 0.3333, 0.1667, 0.5173], ["N", 0.5, 0.5, 0.5173], ["N", 0.6667, 0.8333, 0.5173], ["N", 0.5, 0.0, 0.5173], ["N", 0.6667, 0.3333, 0.5173], ["N", 0.8333, 0.6667, 0.5173], ["N", 0.8333, 0.1667, 0.5173], ["Ga", 0.0, 0.5, 0.4765], ["Ga", 0.1667, 0.8333, 0.4765], ["Ga", 0.0, 0.0, 0.4765], ["Ga", 0.1667, 0.3333, 0.4765], ["Ga", 0.3333, 0.6667, 0.4765], ["Ga", 0.3333, 0.1667, 0.4765], ["Ga", 0.5, 0.5, 0.4765], ["Ga", 0.6667, 0.8333, 0.4765], ["Ga", 0.5, 0.0, 0.4765], ["Ga", 0.6667, 0.3333, 0.4765], ["Ga", 0.8333, 0.6667, 0.4765], ["Ga", 0.8333, 0.1667, 0.4765], ["N", 0.1667, 0.6667, 0.4632], ["N", 0.3333, 1.0, 0.4632], ["N", 0.1667, 0.1667, 0.4632], ["N", 0.3333, 0.5, 0.4632], ["N", 0.5, 0.8333, 0.4632], ["N", 0.5, 0.3333, 0.4632], ["N", 0.6667, 0.6667, 0.4632], ["N", 0.8333, 1.0, 0.4632], ["N", 0.6667, 0.1667, 0.4632], ["N", 0.8333, 0.5, 0.4632], ["N", 0.0, 0.8333, 0.4632], ["N", 1.0, 0.3333, 0.4632], ["Ga", 0.1667, 0.6667, 0.4224], ["Ga", 0.3333, 1.0, 0.4224], ["Ga", 0.1667, 0.1667, 0.4224], ["Ga", 0.3333, 0.5, 0.4224], ["Ga", 0.5, 0.8333, 0.4224], ["Ga", 0.5, 0.3333, 0.4224], ["Ga", 0.6667, 0.6667, 0.4224], ["Ga", 0.8333, 1.0, 0.4224], ["Ga", 0.6667, 0.1667, 0.4224], ["Ga", 0.8333, 0.5, 0.4224], ["Ga", 0.0, 0.8333, 0.4224], ["Ga", 1.0, 0.3333, 0.4224], ["N", 0.0, 0.5, 0.4091], ["N", 0.1667, 0.8333, 0.4091], ["N", 0.0, 0.0, 0.4091], ["N", 0.1667, 0.3333, 0.4091], ["N", 0.3333, 0.6667, 0.4091], ["N", 0.3333, 0.1667, 0.4091], ["N", 0.5, 0.5, 0.4091], ["N", 0.6667, 0.8333, 0.4091], ["N", 0.5, 0.0, 0.4091], ["N", 0.6667, 0.3333, 0.4091], ["N", 0.8333, 0.6667, 0.4091], ["N", 0.8333, 0.1667, 0.4091], ["Ga", 0.0, 0.5, 0.3683], ["Ga", 0.1667, 0.8333, 0.3683], ["Ga", 0.0, 0.0, 0.3683], ["Ga", 0.1667, 0.3333, 0.3683], ["Ga", 0.3333, 0.6667, 0.3683], ["Ga", 0.3333, 0.1667, 0.3683], ["Ga", 0.5, 0.5, 0.3683], ["Ga", 0.6667, 0.8333, 0.3683], ["Ga", 0.5, 0.0, 0.3683], ["Ga", 0.6667, 0.3333, 0.3683], ["Ga", 0.8333, 0.6667, 0.3683], ["Ga", 0.8333, 0.1667, 0.3683], ["N", 0.1667, 0.6667, 0.3549], ["N", 0.3333, 1.0, 0.3549], ["N", 0.1667, 0.1667, 0.3549], ["N", 0.3333, 0.5, 0.3549], ["N", 0.5, 0.8333, 0.3549], ["N", 0.5, 0.3333, 0.3549], ["N", 0.6667, 0.6667, 0.3549], ["N", 0.8333, 1.0, 0.3549], ["N", 0.6667, 0.1667, 0.3549], ["N", 0.8333, 0.5, 0.3549], ["N", 0.0, 0.8333, 0.3549], ["N", 1.0, 0.3333, 0.3549], ["H", 0.3333, 1.0, 0.3337], ["H", 0.1667, 0.1667, 0.3337], ["H", 0.3333, 0.5, 0.3337], ["H", 0.5, 0.8333, 0.3337], ["H", 0.6667, 0.6667, 0.3337], ["H", 0.6667, 0.1667, 0.3337], ["H", 0.8333, 0.5, 0.3337], ["H", 0.0, 0.8333, 0.3337], ["H", 1.0, 0.3333, 0.3337], ["Ga", 0.0004, 0.5017, 0.9998], ["Ga", 0.1716, 0.8359, 0.9991], ["Ga", 0.9963, 0.9983, 0.0001], ["Ga", 0.1601, 0.3273, 0.998], ["Ga", 0.3334, 0.6667, 0.0005], ["Ga", 0.3364, 0.1654, 0.0007], ["Ga", 0.4982, 0.5006, 0.0009], ["Ga", 0.665, 0.8306, 1.0], ["Ga", 0.5018, 0.9987, 0.0005], ["Ga", 0.6644, 0.3361, 0.999], ["Ga", 0.8332, 0.6649, 0.0001], ["Ga", 0.8314, 0.1688, 0.002], ["N", 0.1673, 0.6677, 0.0131], ["N", 0.336, 0.9993, 0.0137], ["N", 0.167, 0.1631, 0.0126], ["N", 0.328, 0.4965, 0.0126], ["N", 0.4997, 0.8318, 0.0136], ["N", 0.4997, 0.335, 0.0136], ["N", 0.6668, 0.664, 0.0139], ["N", 0.8309, 0.9998, 0.0142], ["N", 0.664, 0.1699, 0.0133], ["N", 0.8329, 0.4993, 0.013], ["N", 0.0022, 0.8332, 0.0124], ["N", 0.9994, 0.3362, 0.0136], ["Ga", 0.1667, 0.6669, 0.0539], ["Ga", 0.3336, 0.9997, 0.0542], ["Ga", 0.1667, 0.1664, 0.0536], ["Ga", 0.332, 0.499, 0.0536], ["Ga", 0.5003, 0.8332, 0.0542], ["Ga", 0.5003, 0.3337, 0.0541], ["Ga", 0.6669, 0.6664, 0.0542], ["Ga", 0.8329, 0.9996, 0.0543], ["Ga", 0.6661, 0.1675, 0.054], ["Ga", 0.8332, 0.4997, 0.0538], ["Ga", 0.0007, 0.8335, 0.0536], ["Ga", 0.0006, 0.3343, 0.054], ["N", 0.0, 0.5, 0.0675], ["N", 0.1667, 0.8333, 0.0675], ["N", 0.0, 0.0, 0.0675], ["N", 0.1667, 0.3333, 0.0675], ["N", 0.3333, 0.6667, 0.0675], ["N", 0.3333, 0.1667, 0.0675], ["N", 0.5, 0.5, 0.0675], ["N", 0.6667, 0.8333, 0.0675], ["N", 0.5, 0.0, 0.0675], ["N", 0.6667, 0.3333, 0.0675], ["N", 0.8333, 0.6667, 0.0675], ["N", 0.8333, 0.1667, 0.0675], ["Ga", 0.0, 0.5, 0.1083], ["Ga", 0.1667, 0.8333, 0.1083], ["Ga", 0.0, 0.0, 0.1083], ["Ga", 0.1667, 0.3333, 0.1083], ["Ga", 0.3333, 0.6667, 0.1083], ["Ga", 0.3333, 0.1667, 0.1083], ["Ga", 0.5, 0.5, 0.1083], ["Ga", 0.6667, 0.8333, 0.1083], ["Ga", 0.5, 0.0, 0.1083], ["Ga", 0.6667, 0.3333, 0.1083], ["Ga", 0.8333, 0.6667, 0.1083], ["Ga", 0.8333, 0.1667, 0.1083], ["N", 0.1667, 0.6667, 0.1216], ["N", 0.3333, 1.0, 0.1216], ["N", 0.1667, 0.1667, 0.1216], ["N", 0.3333, 0.5, 0.1216], ["N", 0.5, 0.8333, 0.1216], ["N", 0.5, 0.3333, 0.1216], ["N", 0.6667, 0.6667, 0.1216], ["N", 0.8333, 1.0, 0.1216], ["N", 0.6667, 0.1667, 0.1216], ["N", 0.8333, 0.5, 0.1216], ["N", 0.0, 0.8333, 0.1216], ["N", 1.0, 0.3333, 0.1216], ["Ga", 0.1667, 0.6667, 0.1624], ["Ga", 0.3333, 1.0, 0.1624], ["Ga", 0.1667, 0.1667, 0.1624], ["Ga", 0.3333, 0.5, 0.1624], ["Ga", 0.5, 0.8333, 0.1624], ["Ga", 0.5, 0.3333, 0.1624], ["Ga", 0.6667, 0.6667, 0.1624], ["Ga", 0.8333, 1.0, 0.1624], ["Ga", 0.6667, 0.1667, 0.1624], ["Ga", 0.8333, 0.5, 0.1624], ["Ga", 0.0, 0.8333, 0.1624], ["Ga", 1.0, 0.3333, 0.1624], ["N", 0.0, 0.5, 0.1757], ["N", 0.1667, 0.8333, 0.1757], ["N", 0.0, 0.0, 0.1757], ["N", 0.1667, 0.3333, 0.1757], ["N", 0.3333, 0.6667, 0.1757], ["N", 0.3333, 0.1667, 0.1757], ["N", 0.5, 0.5, 0.1757], ["N", 0.6667, 0.8333, 0.1757], ["N", 0.5, 0.0, 0.1757], ["N", 0.6667, 0.3333, 0.1757], ["N", 0.8333, 0.6667, 0.1757], ["N", 0.8333, 0.1667, 0.1757], ["Ga", 0.0, 0.5, 0.2165], ["Ga", 0.1667, 0.8333, 0.2165], ["Ga", 0.0, 0.0, 0.2165], ["Ga", 0.1667, 0.3333, 0.2165], ["Ga", 0.3333, 0.6667, 0.2165], ["Ga", 0.3333, 0.1667, 0.2165], ["Ga", 0.5, 0.5, 0.2165], ["Ga", 0.6667, 0.8333, 0.2165], ["Ga", 0.5, 0.0, 0.2165], ["Ga", 0.6667, 0.3333, 0.2165], ["Ga", 0.8333, 0.6667, 0.2165], ["Ga", 0.8333, 0.1667, 0.2165], ["N", 0.1667, 0.6667, 0.2299], ["N", 0.3333, 1.0, 0.2299], ["N", 0.1667, 0.1667, 0.2299], ["N", 0.3333, 0.5, 0.2299], ["N", 0.5, 0.8333, 0.2299], ["N", 0.5, 0.3333, 0.2299], ["N", 0.6667, 0.6667, 0.2299], ["N", 0.8333, 1.0, 0.2299], ["N", 0.6667, 0.1667, 0.2299], ["N", 0.8333, 0.5, 0.2299], ["N", 0.0, 0.8333, 0.2299], ["N", 1.0, 0.3333, 0.2299], ["H", 0.3333, 1.0, 0.2511], ["H", 0.1667, 0.1667, 0.2511], ["H", 0.3333, 0.5, 0.2511], ["H", 0.5, 0.8333, 0.2511], ["H", 0.6667, 0.6667, 0.2511], ["H", 0.6667, 0.1667, 0.2511], ["H", 0.8333, 0.5, 0.2511], ["H", 0.0, 0.8333, 0.2511], ["H", 1.0, 0.3333, 0.2511], ["O", 0.1661, 0.9031, 0.6703], ["O", 0.0201, 0.6671, 0.9124], ["Sn", 0.0048, 0.7797, 0.7594], ["Sn", 0.3888, 0.665, 0.6905], ["O", 0.2145, 0.5192, 0.9164], ["O", 0.8756, 0.8436, 0.6695], ["O", 0.4576, 0.9443, 0.6209], ["O", 0.97, 0.4734, 0.6243], ["Sn", 0.8302, 0.6067, 0.84], ["O", 0.2615, 0.7121, 0.7146], ["O", 0.3794, 0.1579, 0.8253], ["Sn", 0.1733, 0.6677, 0.9366], ["O", 0.3952, 0.1027, 0.7146], ["O", 0.7738, 0.8729, 0.7281], ["O", 0.2908, 0.0416, 0.7699], ["O", 0.1522, 0.4843, 0.7679], ["O", 0.8503, 0.466, 0.8643], ["O", 0.9943, 0.9419, 0.7666], ["O", 0.789, 0.3403, 0.6774], ["O", 0.1216, 0.6969, 0.7706], ["Al", 0.1448, 0.7883, 0.8824], ["O", 0.8354, 0.3576, 0.9159], ["Sn", 0.6365, 0.66, 0.7279], ["O", 0.6679, 0.3703, 0.9603], ["Al", 0.853, 0.9635, 0.7622], ["O", 0.0024, 0.4788, 0.8172], ["O", 0.4641, 0.2459, 0.6661], ["O", 0.0678, 0.0089, 0.6237], ["O", 0.0504, 0.3315, 0.8697], ["O", 0.5918, 0.6976, 0.6858], ["O", 0.0027, 0.5371, 0.9613], ["O", 0.5231, 0.9982, 0.9617], ["Sn", 0.6937, 0.6914, 0.6493], ["Sn", 0.3784, 0.0093, 0.9361], ["O", 0.8555, 0.4247, 0.7654], ["O", 0.9496, 0.9805, 0.962], ["O", 0.229, 0.9747, 0.8729], ["O", 0.3828, 0.1648, 0.9121], ["O", 0.3825, 0.1655, 0.9633], ["O", 0.8066, 0.6449, 0.7445], ["O", 0.9156, 0.1416, 0.7679], ["O", 0.2649, 0.4689, 0.6762], ["O", 0.196, 0.1817, 0.6713], ["O", 0.6337, 0.0765, 0.6696], ["Sn", 0.8412, 0.5214, 0.9356], ["Al", 0.3548, 0.1603, 0.8747], ["O", 0.5666, 0.5576, 0.7695], ["O", 0.0378, 0.1367, 0.9141], ["Al", 0.5347, 0.3726, 0.6396], ["O", 0.3301, 0.6658, 0.9611], ["O", 0.6659, 0.5031, 0.9148], ["Al", 0.259, 0.125, 0.7977], ["O", 0.0029, 0.3239, 0.6644], ["Sn", 0.1465, 0.4789, 0.6423], ["Sn", 0.4174, 0.3806, 0.7504], ["Sn", 0.7024, 0.2631, 0.8857], ["O", 0.8807, 0.6589, 0.7982], ["Al", 0.0174, 0.8287, 0.643], ["Sn", 0.4065, 0.5793, 0.9337], ["O", 0.3619, 0.2356, 0.6199], ["Sn", 0.5736, 0.1973, 0.6882], ["O", 0.2247, 0.2061, 0.8686], ["Al", 0.825, 0.4828, 0.6492], ["O", 0.66, 0.2106, 0.7264], ["O", 0.6813, 0.4234, 0.8161], ["O", 0.5865, 0.1095, 0.9148], ["O", 0.65, 0.8299, 0.6269], ["Al", 0.023, 0.5197, 0.7832], ["Sn", 0.1759, 0.3156, 0.8961], ["Sn", 0.4765, 0.102, 0.7546], ["Sn", 0.7166, 0.4988, 0.7766], ["O", 0.2145, 0.8485, 0.9611], ["O", 0.3853, 0.7318, 0.7929], ["Al", 0.8208, 0.1911, 0.6616], ["O", 0.2651, 0.2802, 0.7806], ["O", 0.2371, 0.3154, 0.728], ["Sn", 0.1019, 0.2858, 0.7597], ["Al", 0.5948, 0.9505, 0.6421], ["O", 0.5768, 0.0983, 0.7934], ["Al", 0.68, 0.0727, 0.9403], ["O", 0.5408, 0.4564, 0.7175], ["O", 0.0032, 0.7742, 0.857], ["O", 0.1933, 0.6576, 0.664], ["O", 0.838, 0.6773, 0.9609], ["O", 0.7108, 0.8775, 0.7846], ["O", 0.1616, 0.3175, 0.622], ["Al", 0.8797, 0.9861, 0.8991], ["Sn", 0.858, 0.3697, 0.7238], ["O", 0.0045, 0.3166, 0.7236], ["Sn", 0.5794, 0.2216, 0.8273], ["O", 0.1053, 0.8497, 0.7222], ["O", 0.2949, 0.6415, 0.6195], ["Al", 0.6796, 0.655, 0.8955], ["O", 0.3628, 0.3928, 0.9145], ["O", 0.7724, 0.1177, 0.6267], ["O", 0.289, 0.8394, 0.9109], ["O", 0.5459, 0.6835, 0.9062], ["O", 0.6962, 0.6346, 0.8604], ["O", 0.5378, 0.2676, 0.8681], ["Sn", 0.2006, 0.0383, 0.7005], ["Al", 0.811, 0.8164, 0.9486], ["Sn", 0.303, 0.697, 0.7547], ["O", 0.9688, 0.5653, 0.7181], ["O", 0.6967, 0.1688, 0.85], ["O", 0.8239, 0.1631, 0.9638], ["O", 0.4394, 0.6472, 0.7321], ["O", 0.4732, 0.4835, 0.9622], ["O", 0.4461, 0.8195, 0.663], ["Al", 0.8729, 0.9504, 0.6966], ["O", 0.6811, 0.3642, 0.6232], ["Al", 0.1966, 0.1815, 0.6347], ["O", 0.9052, 0.9868, 0.8643], ["Sn", 0.0966, 0.2633, 0.6931], ["O", 0.8709, 0.095, 0.6838], ["Al", 0.9635, 0.1414, 0.9475], ["Sn", 0.094, 0.7099, 0.6925], ["Sn", 0.0731, 0.9904, 0.8524], ["O", 0.6827, 0.5115, 0.6613], ["O", 0.1877, 0.6749, 0.8656], ["O", 0.1615, 0.8137, 0.6222], ["O", 0.1143, 0.2828, 0.962], ["Sn", 0.4903, 0.3402, 0.9374], ["O", 0.7857, 0.0287, 0.9214], ["O", 0.8539, 0.7276, 0.6209], ["Sn", 0.042, 0.4914, 0.8564], ["O", 0.9543, 0.654, 0.6614], ["O", 0.1008, 0.0358, 0.8141], ["O", 0.4733, 0.918, 0.7507], ["Al", 0.3034, 0.7935, 0.638], ["O", 0.5293, 0.5215, 0.6239], ["O", 0.827, 0.8112, 0.9118], ["O", 0.6587, 0.8007, 0.9627], ["O", 0.0421, 0.0632, 0.7129], ["Sn", 0.5585, 0.9088, 0.7882], ["O", 0.539, 0.3033, 0.7658]]}, "definitions": "The barrier for holes is the channel's valence edge less the insulator's, and that for electrons is the insulator's conduction edge less the channel's. By our own rule, the glass's valence edge passes over one filled level for every 20 anions, which in oxides usually puts it 0.2 to 0.7 eV under the highest, and with nitrogen can put it further. Its conduction edge passes over up to as many empty levels that are spread over fewer than ten atoms.", "run_times": ["r²SCAN and HSE06 on the channel's crystal (4 atoms): 11 s on 16 vCPUs (Intel Xeon).", "melt, quench and vibrations of the glass with PET-MAD, 6 runs (112 atoms): 1,920 to 2,768 s each on 4 vCPUs (AMD EPYC).", "r²SCAN relaxation of the glass in the DFT code, 6 runs (112 atoms): 139 to 294 s each on 16 vCPUs (AMD EPYC, Intel Xeon).", "levels of the glass in the DFT code, once with HSE06 and twice with dielectric-dependent PBE0, 6 runs (112 atoms): 239 to 422 s each on 16 vCPUs (AMD EPYC, Intel Xeon).", "melt and quench of the insulator on the channel with PET-MAD, 10 runs (303 atoms): 1,075 to 1,761 s each on 16 vCPUs (AMD EPYC).", "r²SCAN relaxation of the stack in the DFT code, 10 runs (393 atoms): 393 to 1,209 s each on 16 vCPUs (Intel Xeon)."]}